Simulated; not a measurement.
{"formula": "Ca2Pt2Bi3", "space_group": "C2/m", "property": "relaxed structure and formation energy", "method": {"name": "r²SCAN+rVV10", "program": "dft"}, "notes": ["A learned potential took the relaxation's first steps, and DFT finished it. No distortion of lower symmetry was looked for, except any that an order of spins or orbitals brings, so the crystal may be unstable against one.", "The values with spin–orbit coupling rest on a further run, with no atom moved. All the others leave it out. In our tests on four compounds of Pb, formation energies lay 0.12 eV per atom below measured enthalpies on average without the coupling, and 0.03 below with it.", "The hull is built from a list of measured and predicted phases of these elements, in the same method. Most of those were relaxed by a learned potential and then loosely by DFT, which in a few left the potential's cell as it was.", "In our tests the cohesive energies of 22 transition metals missed by 0.4 eV per atom on average, and a compound carries its elements' errors in proportion.", "Without spin–orbit coupling, which lowers free atoms of Tl, Pb, Bi and Po, the cohesive energy is too high.", "The states at the Fermi level are averaged over about 0.1 eV.", "A label such as Bi1 counts that element's sites, in the structure's order.", "The formation energy is relative to fcc Ca, fcc Pt and rhombohedral Bi.", "Our list of phases has no other structure of this formula, so none was compared."], "values": {"formation_energy_eV_per_atom": -0.606, "energy_above_hull_meV_per_atom": 141, "cohesive_energy_eV_per_atom": 4.08, "band_gap_eV": 0.0, "states_at_fermi_level_per_eV_per_atom": 0.48, "unenhanced_sommerfeld_coefficient_mJ_per_K2_per_mol_of_atoms": 1.14, "density_g_per_cm3": 10.27, "volume_Å3_per_atom": 25.34, "magnetic_order": "none", "formation_energy_with_spin_orbit_eV_per_atom": -0.54, "band_gap_with_spin_orbit_eV": 0.0, "states_at_fermi_level_with_spin_orbit_per_eV_per_atom": 0.52, "dimensions_of_bonding": 3, "is_polar": false, "nearest_neighbours_Å": {"Pt–Bi": 2.83, "Ca–Pt": 3.06}, "neighbours": {"Ca": "4 Pt (2 at 3.06, 1 at 3.28 and 1 at 3.37 Å), 8 Bi at 3.35 to 3.77 Å and 2 Ca at 3.67 Å", "Pt": "5 Bi (1 at 2.83, 2 at 2.86 and 2 at 3.00 Å) and 4 Ca (2 at 3.06, 1 at 3.28 and 1 at 3.37 Å)", "Bi1": "4 Pt at 3.00 Å, 6 Ca (4 at 3.35 and 2 at 3.61 Å) and 2 Bi at 3.38 Å", "Bi2": "3 Pt (1 at 2.83 and 2 at 2.86 Å), 4 Bi (1 at 3.14, 2 at 3.36 and 1 at 3.38 Å) and 5 Ca (2 at 3.56, 1 at 3.73 and 2 at 3.77 Å)"}, "lowest_mixture_of_other_formulas": [{"formula": "CaPtBi", "space_group": "Pnma", "share_of_atoms": 0.633, "formation_energy_eV_per_atom": -0.861, "structure_is_by_analogy": true}, {"formula": "PtBi2", "space_group": "Pbca", "share_of_atoms": 0.225, "formation_energy_eV_per_atom": -0.274, "structure_is_from": "the Materials Project"}, {"formula": "Ca11Bi10", "space_group": "I4/mmm", "share_of_atoms": 0.143, "formation_energy_eV_per_atom": -0.98, "structure_is_from": "the Materials Project"}], "energy_above_that_mixture_meV_per_atom": 141}, "structure": {"cell": {"a": 11.031, "b": 4.273, "c": 7.982, "beta": 109.48}, "sites": [["Ca", "4i", 0.3464, 0, 0.1829], ["Pt", "4i", 0.3379, 0, 0.768], ["Bi", "2a", 0, 0, 0], ["Bi", "4i", 0.1254, 0, 0.4487]], "relaxed_in": "r²SCAN+rVV10", "before_relaxation": {"source": "a calculated one from the Alexandria database", "space_group": "C2/m", "cell": {"a": 11.121, "b": 4.354, "c": 8.071, "beta": 109.34}, "sites": [["Ca", "4i", 0.3455, 0, 0.1825], ["Pt", "4i", 0.3383, 0, 0.7711], ["Bi", "2a", 0, 0, 0], ["Bi", "4i", 0.1266, 0, 0.447]]}}, "notes_on_the_results": {"notes": ["No lower state came from starting with parallel or opposed spins."], "on_the_method": {"known_error": "On compounds with a large volume per atom in our tests, it missed measured formation enthalpies by 0.06 eV per atom and volumes by 1.7% on average. Its competing phases and elements may have used any of our builds. Put on one zero, their energies agreed within 0.13 meV per atom in nine of ten, but about one magnetic run in fifty ended in another state."}}, "run_times": {"relaxation_and_ground_state": ["The learned potential PET-MAD, first guess at the structure, which DFT may not use (7 atoms): 12 s on 4 vCPUs (Intel Xeon).", "r²SCAN+rVV10 single point, 3 runs (7 atoms): from 20 s (60 k-points, spin-polarised) to 22 s (240 k-points, light settings) on 4 vCPUs (Intel Xeon), summing to 62 s.", "r²SCAN+rVV10 single point, 8 runs: from 8 s (7 atoms, 192 k-points, spin-polarised, light settings) to 25 s (14 atoms, 96 k-points, spin-polarised, light settings) on 16 vCPUs (Intel Xeon), summing to 2.1 min.", "r²SCAN+rVV10 relaxation (7 atoms, 240 k-points, 7 steps): 22 s on 16 vCPUs (Intel Xeon).", "r²SCAN+rVV10 single point with band energies (7 atoms, 288 k-points, bands at 369 k-points): 22 s on 16 vCPUs (Intel Xeon).", "r²SCAN+rVV10 single point with density of states (7 atoms, 135 k-points, 1,080-point k-mesh for the density of states): 23 s on 16 vCPUs (Intel Xeon).", "r²SCAN+rVV10+SOC single point with density of states (7 atoms, 135 k-points, 1,080-point k-mesh for the density of states): 66 s on 16 vCPUs (Intel Xeon).", "Together these used 74 vCPU-minutes."]}}